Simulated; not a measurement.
{"formula": "Na2AsS2", "space_group": "C2/m", "property": "band gap", "method": {"name": "HSE06, without phonons or spin–orbit coupling", "program": "dft", "known_error": "In our tests HSE06 closed several narrow gaps, of up to 0.3 eV, and an optical one of 0.75 eV. A zero can also be false where the real crystal has a lower symmetry."}, "notes": ["The calculation keeps the crystal's symmetry, so it could miss a gap that needs orbitals or charges to order, or atoms to pair."], "caution": "The crystal's structure or ground state is in some doubt; see the notes after the results.", "structure": {"cell": {"a": 14.156, "b": 5.371, "c": 6.613, "beta": 106.86}, "sites": [["Na", "4i", 0.0438, 0, 0.3025], ["Na", "4i", 0.3419, 0, 0.1126], ["As", "4i", 0.2599, 0, 0.5383], ["S", "4i", 0.1607, 0, 0.7529], ["S", "4i", 0.4113, 0, 0.7593]], "relaxed_in": "r²SCAN", "starting_structure": "a calculated one from the Alexandria database"}, "values": {"band_gap_eV": 0.0}, "ground_state": {"method": "r²SCAN", "program": "dft", "energy_above_hull_meV_per_atom": 76, "band_gap_eV": 0.0, "magnetic_order": "none"}, "notes_on_the_results": {"notes": ["The valence and conduction bands overlap, by at least 0.08 eV.", "The remaining notes are on the crystal's structure and ground state.", "The ground state's bands, in r²SCAN, touch or overlap only slightly, and that functional can close a real gap."]}, "run_times": {"this_property": ["HSE06 single point with band energies (10 atoms, 60 k-points, bands at 4 k-points): 37 s on 16 vCPUs (Intel Xeon)."]}}